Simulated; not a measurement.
{"formula": "Rb2Mg(H2P2O7)2·2H2O", "space_group": "P-1", "property": "orbital make-up of the electronic states", "method": {"name": "r²SCAN, with Löwdin's projections of the states", "program": "our DFT code", "known_error": "In our tests on 61 crystals, our DFT code and VASP agreed within 0.05 eV on a centre and 1 point on a share nine times in ten, but another choice of orbitals often changes a share by 10 to 60% of itself, and typically moves a centre by 0.1 eV, or by 0.3 for an early metal's d and 0.7 for a metal's p."}, "notes": ["Our DFT code projects the states on free atoms' orbitals, made orthogonal by Löwdin's method, and our own script averages over energy, so counts and shares are approximate.", "A shell's centre is the mean energy of the middle 80% of its filled states, over all its element's atoms, and its marks are the means around their 10% and 90% points. Its count includes its share of the bonds, so a formally empty shell has one too.", "What a shell has below the lowest energy that is counted, as in the 2s bands of N, O and F, is left out, so its count can be short.", "Energies are from the valence-band top, and states are counted down to −12 eV, or −17 for Rb 4p. A shell may have gaps between its marks, so its centre is a mean and needn't be a level. Weight in a distant band can pull a mark far out, and the centre too.", "The shares of the highest filled and the lowest empty state are means over any states that are degenerate with them. Those within 0.3 eV can differ, since a flatter band nearby can outweigh that state.", "These states are calculated without spin–orbit coupling, which would split Rb 4p.", "The remaining notes are on the crystal's structure and ground state.", "The gap in r²SCAN is typically 20 to 30% too narrow, by our tests."], "caution": "Some of these results are doubtful; see the notes after them.", "structure": {"cell": {"a": 6.925, "b": 7.403, "c": 7.76, "alpha": 81.58, "beta": 70.35, "gamma": 85.1}, "sites": [["Rb", "2i", 0.3979, 0.7763, 0.2114], ["Mg", "1a", 0, 0, 0], ["H", "2i", 0.1233, 0.1852, 0.6459], ["H", "2i", 0.121, 0.3185, 0.7877], ["H", "2i", 0.2411, 0.4611, 0.0389], ["H", "2i", 0.4231, 0.2338, 0.4165], ["P", "2i", 0.1548, 0.2328, 0.2563], ["P", "2i", 0.2618, 0.6919, 0.7456], ["O", "2i", 0.0626, 0.2073, 0.7749], ["O", "2i", 0.087, 0.7273, 0.6473], ["O", "2i", 0.1857, 0.1136, 0.1078], ["O", "2i", 0.2339, 0.1564, 0.411], ["O", "2i", 0.2418, 0.4983, 0.842], ["O", "2i", 0.2504, 0.4231, 0.1686], ["O", "2i", 0.2469, 0.8373, 0.8654], ["O", "2i", 0.4551, 0.7088, 0.5689]], "relaxed_in": "r²SCAN", "starting_structure": "a calculated one from the Materials Project"}, "values": {"filled_shells": {"Rb 4p": {"electrons_per_atom": 6.0, "centre_eV": -7.96, "lower_mark_eV": -8.1, "upper_mark_eV": -7.7}, "H 1s": {"electrons_per_atom": 0.4, "centre_eV": -6.79, "lower_mark_eV": -8.7, "upper_mark_eV": -3.9}, "P 3p": {"electrons_per_atom": 1.1, "centre_eV": -5.1, "lower_mark_eV": -8.7, "upper_mark_eV": -2.1}, "O 2p": {"electrons_per_atom": 5.1, "centre_eV": -2.74, "lower_mark_eV": -6.9, "upper_mark_eV": -0.5}}, "shares_within_0.3_eV_of_the_valence_band_top_percent": {"O 2p": 98, "the rest": 1}, "shares_within_0.3_eV_of_the_conduction_band_bottom_percent": {"H 1s": 10, "O 2p": 3, "the rest": 87}, "shares_of_the_highest_filled_state_percent": {"O 2p": 98, "the rest": 1}, "shares_of_the_lowest_empty_state_percent": {"H 1s": 9, "O 2p": 1, "the rest": 89}}, "ground_state": {"method": "r²SCAN", "program": "our DFT code", "energy_above_hull_meV_per_atom": 0, "magnetic_order": "none"}, "notes_on_the_results": {"notes": ["The highest energy at which Rb 4p holds most of the states is −7.81 eV, with no empty range between that and the next filled states.", "The rest of the states lies in shells that aren't named, such as most elements' outer s, or in no orbital, as between the atoms. At the conduction-band bottom it is so large that the named shells are a poor description. Most metals' empty p shells aren't projected on, so their neighbours' counts and shares take in part of that weight."]}, "run_times": {"this_property": ["Our DFT code, r²SCAN single point with density of states (31 atoms, 4×4×4 k-mesh, 576-point k-mesh for the density of states): 77 s on 16 vCPUs (AMD EPYC)."]}}